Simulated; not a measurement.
{"step": "RhF6* → RhF5* + F*", "covered_by": "N(CH3)2*, 6 in the cell, or 3.8 a nm²", "face": "MnP-type RhSi(011)", "about": "Part of a network of reactions for the thermal atomic layer deposition of RhSi on itself. The slab was cut from the crystal at rev-vdW-DF2's lattice (a = 5.570, b = 3.107, c = 6.393 Å), and is 7.0 Å thick, with its lowest 50% of atoms held and Si outermost. In rev-vdW-DF2 it had the lowest surface energy of 38 endings of 9 low-index faces that aren't polar, each in its smallest cell, at chemical potentials midway between those of the film's equilibria with its two neighbouring solids. In rev-vdW-DF2's tests of this slab with Cl, CO and an adatom, a finer k-mesh than the energies' moved an energy of adsorption by up to 0.02 eV (1.2%), and more held layers by 0.05 eV (3.8%), where the percentages are of those energies' mean size. The film is taken to be this form of the crystal, though it may grow in another, or be amorphous.", "method": "Plane-wave PAW DFT in our DFT code. rev-vdW-DF2 made the structures and vibrations, from starts that learned potentials proposed, and r²SCAN+rVV10, optB88-vdW and RPBE are single points on those structures. optB88-vdW is close kin to rev-vdW-DF2, so their agreement shows little. RPBE has no dispersion, so it binds large fragments too weakly, to the slab and to each other. A star marks what is adsorbed. Energies are electronic, with no zero-point energy unless they say so. PET-MAD ran with D3 dispersion. The slab is Rh48Si48, with its lowest 48 atoms held, in a cell of 1.58 nm² by 25 Å, with a dipole correction. Its k-mesh is 2×2 shifted for structures and 2×2 shifted for energies, which are extrapolated from a Gaussian smearing of 0.2 eV. Each energy had a search for lower electronic states. rev-vdW-DF2's also tested for a magnet, and the other methods have spin only where it found one. In a bond or a structure the slab's atoms are marked (s) and the layer's (l), and z is from the slab's highest atom under the layer alone. Atoms count as bonded within 1.22 times the sum of their covalent radii plus 0.1 Å, and hollows of different stacking aren't told apart. Wavenumbers are with the slab held still, so by the reduced mass the stretch of a bond to one of its atoms is too low, by up to about half where that atom is much the lighter. The layer is held still too, so the stretch of a heavy atom's bond to one of its light atoms can be several times too low. The layer's copies are spectators, and whatever the equation names is added to them. Every structure has that same count, which stay whole on the slab but are arranged anew, and its energy is taken against the layer alone, as its own search arranged it, which needn't be the lowest way. What is added can squeeze the spectators into the rest of a small cell, which can cost more than on a wide face at this coverage. Only a metal atom that is added, bare or in a complex, may bond to spectators, and not if one of its ligands is their like. Any other bond to one counts as another species, and so as another step. Whether such a layer would form, or last at a process's temperature, isn't tested here. Each reactant and product is at its lowest found, in a cell of its own with the whole layer. But RhF6* was sought by landing the free molecule, so a lower form may lie behind a barrier. A path may pass through such a form, and the values still count from the given one.", "the_layer_alone_in_rev-vdW-DF2": {"copies_by_their_bonds": {"N to 1 Si": 6}}, "search": "The learned potential PET-MAD began 18 scans and 40 guesses with the bonds half made, tried tops in 64 further arrangements of the spectators, and refined the lowest. DFT tried 3 of its lowest paths, and a lower one may exist. Moves between sites, of the spectators too, are taken to be faster than the step.", "known_errors": ["Against 15 barriers of small molecules on Ru, Rh, Ir and NiAl, derived from measurements (three are those of functionals that match molecular beams, one of them RPBE), the mean absolute error was 0.41 eV (46% of the mean size) in rev-vdW-DF2, 0.50 (55%) in r²SCAN+rVV10, 0.35 (39%) in optB88-vdW and 0.16 (18%) in RPBE. On average rev-vdW-DF2 put the 7 from the gas 0.56 eV (77%) too low, the 5 splittings on the surface 0.29 eV (31%) too low and the 3 recombinations 0.28 eV (22%) too high. In rev-vdW-DF2, 29 differences between them of over 0.2 eV (0.87 on average) were 58% off, and 86% had the right sign. So rev-vdW-DF2 missed our pass mark (0.2 eV and 25%, with differences under 50% off and 85% right in sign). RPBE met it. Trends between faces are barely tested. No measured case had a halogen, a precursor or a large ligand, or was on Mo or a silicide.", "In all 26 whole reactions that were checked against tabulated enthalpies (of metal halides, carbonyls and RuO₄), all four methods put the way from the gaseous precursor to the film too far uphill, by a mean 1.6 to 1.9 eV a molecule (47% to 57% of the mean size). Their spread doesn't show this error, and how it's shared among the steps is unknown.", "That check is of clean faces. Among spectators only two values were checked, water's binding among O on Ru and CO's barrier to burning among O on Rh (with 0.44 of a layer, against the measured 0.5), and the mean absolute error was 0.18 eV (20% of the mean size) in rev-vdW-DF2, 0.33 (37%) in r²SCAN+rVV10, 0.18 (21%) in optB88-vdW and 0.27 (30%) in RPBE. These are too few for a pass.", "A lower arrangement may exist. A fragment that is no step's reactant has seldom had such a start.", "Of 161 random states and tops on covered faces, a search twice as long from another seed found one lower by over 0.1 eV for 29 (18%), by 1.12 eV at most, and only a higher one for 25. It found one for 1 of the 2 that had none.", "In 14 random cases with no spin in the narrower cells, VASP's r²SCAN+rVV10 gave the saddles' heights over their two ends within 0.008 eV of this program's on average (1.0% of their mean size), and 0.04 eV at worst."], "outcome": "The top is a saddle that was converged on DFT's forces, with a negative curvature along its mode. DFT relaxations from its two sides gave the structures before and after it. Those could stop at 0.05 eV/Å, so either may be a shelf and no true minimum.", "top_above_the_reactants_eV": {"covered": {"rev-vdW-DF2": 0.24, "r²SCAN+rVV10": 0.3, "optB88-vdW": 0.18, "RPBE": 0.1, "range": "0.20 eV, 98% of their mean size (0.12 eV without RPBE)"}}, "top_above_the_free_molecule_eV": {"covered": {"rev-vdW-DF2": -6.52, "r²SCAN+rVV10": -7.18, "optB88-vdW": -7.05, "RPBE": -5.18, "range": "2.00 eV, 31% of their mean size (0.66 eV without RPBE)", "signs": "agree"}, "clean": {"rev-vdW-DF2": -6.07, "r²SCAN+rVV10": -6.71, "optB88-vdW": -6.41, "RPBE": -5.2}}, "rise_of_the_top_from_the_clean_face_eV": {"rev-vdW-DF2": -0.45, "r²SCAN+rVV10": -0.47, "optB88-vdW": -0.64, "RPBE": 0.02, "range": "0.66 eV, 167% of their mean size (0.19 eV without RPBE)", "signs": "too near zero to tell"}, "rates": {"about": "By transition-state theory, at kT/h over the highest in free energy of the top and the two sides, with no tunnelling, diffusion or count of equivalent paths. Where two fragments meet, a constant is per site, and is to be multiplied by both coverages. The adsorbate's atoms vibrate harmonically on a rigid slab, with imaginary modes and those under 50 cm⁻¹ raised to that, which understates the entropy of what is loosely bound. They leave out the layer's own vibrations and the entropy of its arrangements. The products apart have no energy here, so no rise to them is counted.", "°C": [200, 300, 400], "forward": {"rev-vdW-DF2_zero_point_change_to_the_top_eV": -0.01, "rev-vdW-DF2_prefactor_over_the_top_at_300_°C_per_s": "4.6e+12", "log10_rate_constant_per_s": {"rev-vdW-DF2": [10.2, 10.7, 11.0], "r²SCAN+rVV10": [9.6, 10.1, 10.5], "optB88-vdW": [10.8, 11.2, 11.4], "RPBE": [11.6, 11.8, 12.0], "range": [2.0, 1.7, 1.5], "range_without_RPBE": [1.2, 1.1, 0.9]}}, "from_the_gas": {"about": "Of an ideal gas that is trapped at every collision, and then either leaves or takes this step, on 15 sites a nm². It assumes a free way to where the path begins, which may be a ready hole in the layer, so the real chance may be orders of magnitude lower.", "collisions_per_site_and_s_at_10_Pa": [5500.0, 5000.0, 4600.0], "log10_chance_per_collision_if_the_way_in_is_free": {"rev-vdW-DF2": [0.0, 0.0, 0.0], "r²SCAN+rVV10": [0.0, 0.0, 0.0], "optB88-vdW": [0.0, 0.0, 0.0], "RPBE": [0.0, 0.0, 0.0], "range": [0.0, 0.0, 0.0], "range_without_RPBE": [0.0, 0.0, 0.0]}}}, "in_rev-vdW-DF2": {"apart": {"RhF6*": "F to 1 Si (×2); F to 1 Rh"}, "along_the_path": {"before": {"eV_against_the_top_on_the_structures_mesh": -0.12, "parting_Rh1–F6_Å": 2.26, "bonded": "Rh to 1 Si; F to 1 Si (×3)"}, "top": {"eV_against_the_top_on_the_structures_mesh": 0.0, "parting_Rh1–F6_Å": 3.21, "bonded": "F to 1 Si (×3)"}, "after": {"eV_against_the_top_on_the_structures_mesh": -0.23, "parting_Rh1–F6_Å": 3.71, "bonded": "F to 1 Si (×3); F to 1 Rh"}}, "at_the_top": {"bonds_to_the_slab_Å": {"F2–Si(s)": [1.76], "F4–Si(s)": [1.69], "F6–Si(s)": [1.67]}, "own_bonds_Å": {"Rh1–F2": 2.15, "Rh1–F3": 1.9, "Rh1–F4": 2.18, "Rh1–F5": 1.89, "Rh1–F7": 1.89}, "bader_charge_e": -2.71, "bader_charges_e": {"Rh1": 1.47, "F2": -0.81, "F3": -0.56, "F4": -0.83, "F5": -0.55, "F6": -0.87, "F7": -0.56}, "work_function_eV": {"the_layer_alone": 3.89, "with_it": 5.07}, "wavenumbers_cm-1": "21i 56 71 82 89 122 128 142 159 177 210 217 262 298 340 432 512 542 572 582 604", "to_the_nearest_spectators_Å": ["F5–H(l) 2.33", "F5–H(l) 2.34", "F6–H(l) 2.34"], "structure_Å": "Rh1 0.00 0.00 2.89; F2 0.70 1.43 1.44; F3 -0.43 -1.29 4.21; F4 -0.66 -1.58 1.54; F5 -1.72 0.63 2.41; F6 2.81 0.34 1.37; F7 0.62 1.28 4.13; Si(s) 1.80 0.92 0.17; Si(s) -0.74 -1.65 -0.14; H(l) -1.59 2.86 3.09; H(l) -3.99 0.24 2.03; H(l) 3.40 2.47 2.13"}}, "doubts": ["The barrier to getting through the layer from the gas has no estimate here, and may be what limits this step."], "run_times": ["a search for a fragment's layers with the learned potential PET-MAD (186 atoms): 5,794 s on 16 vCPUs (AMD EPYC).", "anneals by molecular dynamics, and relaxations with a learned potential, and not DFT (150 atoms): 97 s on one shared H100.", "relaxations with a learned potential, and not DFT (150 atoms): 2 s on one shared H100.", "rev-vdW-DF2 relaxation of a slab in our DFT code, 5 runs (150 atoms): 209 to 490 s each on 16 vCPUs (AMD EPYC, Intel Xeon).", "rev-vdW-DF2 single point on a slab in our DFT code, with a search for lower electronic states, 3 runs (150 to 157 atoms): 92 to 416 s each on 16 vCPUs (AMD EPYC, Intel Xeon).", "a search for a fragment's poses with the learned potential PET-MAD (103 atoms): 1,405 s on 16 vCPUs (AMD EPYC).", "a search for a step's saddles with the learned potential PET-MAD, 2 runs (103 to 157 atoms): 1,353 to 3,136 s each on 16 vCPUs (AMD EPYC, Intel Xeon).", "a search for a fragment's poses among spectators with the learned potential PET-MAD (157 atoms): 628 s on 16 vCPUs (AMD EPYC).", "rev-vdW-DF2 search for a saddle and its ends in our DFT code, with the learned potential PET-MAD choosing the steps (157 atoms): 1,272 s on 16 vCPUs (AMD EPYC).", "r²SCAN+rVV10 single point on a slab in our DFT code, with a search for lower electronic states, 2 runs (150 to 157 atoms): 163 to 230 s each on 16 vCPUs (AMD EPYC).", "optB88-vdW single point on a slab in our DFT code, with a search for lower electronic states, 2 runs (150 to 157 atoms): 40 to 125 s each on 16 vCPUs (AMD EPYC, Intel Xeon).", "RPBE single point on a slab in our DFT code, with a search for lower electronic states, 2 runs (150 to 157 atoms): 39 to 75 s each on 16 vCPUs (AMD EPYC, Intel Xeon).", "rev-vdW-DF2 force constants of an adsorbate by finite differences in our DFT code, 2 runs (157 atoms): 528 to 1,293 s each on 16 vCPUs (AMD EPYC, Intel Xeon)."]}